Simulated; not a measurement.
{"formula": "Rb3Tl2I5", "space_group": "C2/m", "property": "point defect", "of": {"defect": "Ba on Tl's site"}, "method": {"name": "DD-RSH-CAM supercell at one k-point, with the atoms held where r²SCAN+rVV10 left them after a search in PBEsol, and corrected for its size", "program": "VASP 6.6.1, with our DFT code for the band gap and the permittivities, and pydefect 0.10.1 for the correction", "known_error": "Seventeen donors' levels were 0.19 eV from measured ones on average, but the six deeper than 0.1 eV were 0.4 off and the worst 1.7."}, "notes": ["Charges from +1 to −1 were calculated, in a supercell of 50 atoms whose images lie 12.4 Å apart. There, at one mean-value k-point, away from Γ, VASP relaxed ten defect structures with PBEsol, and then, with r²SCAN+rVV10, the best at each charge that the defect held. A relaxation stops, often at its first step in the second functional, once it is predicted to gain under 4 meV more in the first or 8 meV in the second, and that gain is counted. One that runs out of steps may have up to 50 meV left. The size correction (after Kumagai and Oba) uses a static permittivity of 6.9 to 8.9 by axis.", "Only the nearest neighbours are listed, so longer bonds may be left out.", "The remaining notes are on the crystal's structure and ground state.", "Without spin–orbit coupling, the gap in r²SCAN+rVV10 of a halide of Tl or Pb is typically about 10% too narrow.", "With spin–orbit coupling a gap in r²SCAN+rVV10 is usually too narrow, so it needn't be nearer the real one than the gap without."], "caution": "Some of these results are doubtful; see the notes after them.", "values": {"host_band_gap_eV": 4.81, "stable_charges": [1, 0], "transition_levels": [{"charges": "+1/0", "above_valence_band_eV": 4.68, "below_conduction_band_eV": 0.13, "kind": "shallow donor"}]}, "structure": {"cell": {"a": 16.777, "b": 5.072, "c": 12.377, "beta": 119.38}, "sites": [["Rb", "2a", 0, 0, 0], ["Rb", "4i", 0.2038, 0, 0.7958], ["Tl", "4i", 0.4021, 0, 0.5961], ["I", "2c", 0, 0, 0.5], ["I", "4i", 0.1962, 0, 0.3111], ["I", "4i", 0.402, 0, 0.1075]], "relaxed_in": "r²SCAN+rVV10", "starting_structure": "a calculated one from the Alexandria database"}, "ground_state": {"method": "r²SCAN+rVV10", "program": "our DFT code", "energy_above_hull_meV_per_atom": 13, "magnetic_order": "none"}, "notes_on_the_results": {"notes": ["VASP then ran DD-RSH-CAM on two of the defect's structures and on the perfect cell, with the atoms held. Those are the states that were stable in r²SCAN or might become so, and the hybrid hasn't tested any other charge. The valence-band top is the perfect cell's highest level, moved by r²SCAN's step from its k-point to the true top, and the gap of 4.8 eV is DD-RSH-CAM's by our DFT code. These values leave out spin–orbit coupling, which narrows the ground state's gap by 0.44 eV. DD-RSH-CAM's share of exact exchange falls from 100% at short range to 28% at long range, which is the inverse of the crystal's electronic permittivity, and is half way between at 0.4 Å.", "As the Fermi level rises through the gap, the defect's charge goes from +1 to 0. (+1/0) is shallow: no deeper state of its electron was found, and a hydrogen-like model with a calculated band mass of 0.62 free-electron masses binds it by roughly 0.13 eV. No negative state was found to be stable in the gap.", "Counting from the valence-band top, the study from r²SCAN+rVV10's energies, in HSE06's gap of 3.8 eV, has (+1/0) shallow, about 0.13 eV from the conduction-band bottom by a hydrogen-like model.", "At a charge of +1, it has 6 I at 3.44 to 3.47 Å, where Tl had 6 I at 3.52 Å.", "In DD-RSH-CAM some of the charge is in a band at a charge of 0, so that state is left out.", "At a charge of −1 the extra electrons spread widely from each of the search's usual starting structures that settled in PBEsol, whose conduction band lies too low. So four distorted starting structures were relaxed again at a k-point where that band lies 0.14 eV higher. None gave a settled structure with those electrons localised in the gap. A DX centre isn't ruled out.", "These further numbers aren't settled. A state at a charge of 0 isn't counted, since some of the charge is in a band. If it is counted, then by DD-RSH-CAM's own states, at +1 and 0, (+1/0) lies 0.40 eV below the conduction-band bottom. The energy of so spread an electron depends on the cell. At its one k-point, the perfect crystal's lowest empty level lies 0.19 eV above the conduction-band bottom, and the electron gains up to 0.38 eV by exchange with itself.", "A shallow level's depth isn't the hybrid's own, since the model takes its mass and permittivity from the study in r²SCAN. In the study in r²SCAN, one electron traps itself in the perfect crystal by 0.31 eV, which is more than a shallow level here binds it. So it may trap itself beside the defect too, and that level be deeper."]}, "run_times": {"this_property": ["Our DFT code, r²SCAN DFPT permittivity and Born charges with their ground state (10 atoms, 20 k-points, further k-points of its own for the field's response): 24 s on 16 vCPUs (Intel Xeon).", "Our DFT code, RPA@r²SCAN dielectric matrix at one q-point with its ground state (10 atoms, 3 k-points, 1,914 empty bands, 150 eV screening cutoff): 36 s on 16 vCPUs (AMD EPYC).", "Our DFT code, DD-RSH-CAM single point (10 atoms, 16 k-points): 50 s on 16 vCPUs (AMD EPYC).", "Our DFT code, DD-RSH-CAM's screened stand-in single point with band energies (10 atoms, 16 k-points, bands at 4 k-points): 2.9 min on 16 vCPUs (Intel Xeon).", "Our DFT code, r²SCAN single point, 2 runs (10 atoms): 10 s (20 k-points) and 22 s (108 k-points) on 4 vCPUs (Intel Xeon).", "Our DFT code, r²SCAN single point with band energies (10 atoms, 20 k-points, bands at 62 k-points): 12 s on 16 vCPUs (Intel Xeon).", "Our DFT code, r²SCAN single point with band energies, 2 runs (10 atoms): 16 s (54 k-points, bands at 4 k-points) and 44 s (20 k-points, bands at 44 k-points) on 4 vCPUs (Intel Xeon).", "Our DFT code, HSE06 single point with band energies (10 atoms, 16 k-points, bands at 4 k-points): 77 s on 16 vCPUs (AMD EPYC).", "Our DFT code, r²SCAN DFPT Γ-point phonons, permittivity and Born charges with their ground state (10 atoms, 20 k-points, further k-points of its own for the field's response): 71 s on 16 vCPUs (Intel Xeon).", "pydefect, finite-size charge corrections, 10 runs: 1 to 4 s each on 4 vCPUs, summing to 23 s.", "Its runs, timed or not, include those on the perfect crystal, and the semilocal search for the defect's structures."]}}